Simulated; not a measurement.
{"formula": "Sc5Zr3N8", "space_group": "R-3m", "property": "orbital make-up of the electronic states", "method": {"name": "r²SCAN, with Löwdin's projections of the states", "program": "our DFT code", "known_error": "In our tests on 61 crystals, our DFT code and VASP agreed within 0.05 eV on a centre and 1 point on a share nine times in ten, but another choice of orbitals often changes a share by 10 to 60% of itself, and typically moves a centre by 0.1 eV, or by 0.3 for an early metal's d and 0.7 for a metal's p."}, "notes": ["Our DFT code projects the states on free atoms' orbitals, made orthogonal by Löwdin's method, and our own script averages over energy, so counts and shares are approximate.", "A shell's centre is the mean energy of the middle 80% of its filled states, over all its element's atoms, and its marks are the means around their 10% and 90% points. Its count includes its share of the bonds, so a formally empty shell has one too.", "What a shell has below the lowest energy that is counted, as in the 2s bands of N, O and F, is left out, so its count can be short.", "Energies are from the Fermi level, and states are counted down to −12 eV. A shell may have gaps between its marks, so its centre is a mean and needn't be a level. Weight in a distant band can pull a mark far out, and the centre too.", "Densities of states are of both spins, and are converged to about 5%, except beside narrow peaks and in dips. Those at the Fermi level are averaged over about 0.1 eV, so beside a steep edge they take in its tail.", "The rest of the states lies in shells that aren't named, such as most elements' outer s, or in no orbital, as between the atoms. Most metals' empty p shells aren't projected on, so their neighbours' counts and shares take in part of that weight.", "The d shell of Sc is wide enough to take in part of the neighbours' states, so its weight in the filled states and at the Fermi level can be too high."], "structure": {"cell": {"a": 6.407, "c": 15.688}, "sites": [["Sc", "3a", 0, 0, 0], ["Sc", "3b", 0, 0, 0.5], ["Sc", "9d", 0.5, 0, 0.5], ["Zr", "9e", 0.5, 0, 0], ["N", "6c", 0, 0, 0.25], ["N", "18h", 0.1663, 0.8337, 0.5837]], "relaxed_in": "r²SCAN", "starting_structure": "a calculated one from the Alexandria database"}, "values": {"filled_shells": {"Sc 3d": {"electrons_per_atom": 1.5, "centre_eV": -4.02, "lower_mark_eV": -5.8, "upper_mark_eV": -0.9}, "Zr 4d": {"electrons_per_atom": 2.3, "centre_eV": -4.47, "lower_mark_eV": -6.2, "upper_mark_eV": -0.9}, "N 2p": {"electrons_per_atom": 4.2, "centre_eV": -4.51, "lower_mark_eV": -6.0, "upper_mark_eV": -3.2}}, "states_at_the_fermi_level_per_eV_per_atom": 0.21, "mean_states_per_eV_per_atom_in_ranges_from_the_fermi_level": {"−1.5 to 0 eV": 0.12, "−0.3 to 0 eV": 0.18, "0 to 0.3 eV": 0.22, "0 to 1.5 eV": 0.3}, "shares_at_the_fermi_level_percent": {"Sc 3d": 41, "Zr 4d": 39, "N 2p": 18, "the rest": 3}, "states_at_the_fermi_level_per_eV_per_atom_of_its_element": {"Sc 3d": 0.27, "Zr 4d": 0.42, "N 2p": 0.073}}, "ground_state": {"method": "r²SCAN", "program": "our DFT code", "energy_above_hull_meV_per_atom": 3, "magnetic_order": "none"}, "notes_on_the_results": {"notes": ["Within 1.5 eV of the Fermi level the density of states, per eV and atom and averaged over about 0.1 eV, is highest (0.42) at the upper end of that range. Within 1.5 eV of the Fermi level it is lowest (0.047) at the lower end of that range."]}, "run_times": {"this_property": ["Our DFT code, r²SCAN single point with density of states (16 atoms, 7×7×7 k-mesh, 13×13×13 k-mesh for the density of states): 19 s on 16 vCPUs (AMD EPYC)."]}}